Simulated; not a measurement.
{"formula": "TiV3N4", "space_group": "Pm-3m", "property": "electric field gradients and quadrupole couplings", "method": {"name": "r²SCAN", "program": "dft", "known_error": "In our tests on 74 crystals, none a known magnet or with a U, 83 quadrupole couplings lay typically 10% from the measured ones, but small ones can be far off, and in four salts with nearly degenerate d orbitals Fe's Mössbauer splittings were mostly 1.6 to 3 times too large."}, "notes": ["The gradients are for atoms at rest. Vzz is the tensor's principal value of largest size. A coupling is the size of eQVzz/h, for the isotope's tabulated quadrupole moment Q (Stone, IAEA, INDC(NDS)-0833, 2021). A site's number counts its element's sites in the structure's order.", "The gradients are those of the magnetic state, whose order, uneven filling of the orbitals or slight distortion can give a site a gradient or an asymmetry that the structure's symmetry forbids. Where it makes a site's atoms differ, the largest is given. An NQR line leaves out the hyperfine field of that order, which would split it.", "The remaining notes are on the crystal's structure and ground state.", "r²SCAN can give a metal moments that are too large, or that the real one lacks, and can choose the wrong order."], "caution": "Some of these results are doubtful; see the notes after them.", "structure": {"cell": {"a": 4.18}, "sites": [["Ti", "1a", 0, 0, 0], ["V", "3c", 0, 0.5, 0.5], ["N", "1b", 0.5, 0.5, 0.5], ["N", "3d", 0.5, 0, 0]], "relaxed_in": "r²SCAN", "starting_structure": "an ordered model of a disordered alloy, made by putting other elements into a structure from the Materials Project or the Crystallography Open Database and relaxing it with the learned potential PET-OMat"}, "values": {"sites": {"Ti": {"Vzz_1e21_V_per_m2": -0.2, "asymmetry": 0.0, "isotope": "49Ti", "quadrupole_coupling_size_MHz": 1.18, "highest_NQR_line_MHz": 0.252}, "V": {"Vzz_1e21_V_per_m2": -1.36, "asymmetry": 0.96, "Vzz_axis": "along ⟨110⟩", "isotope": "51V", "quadrupole_coupling_size_MHz": 1.71, "highest_NQR_line_MHz": 0.33}, "N1": {"Vzz_1e21_V_per_m2": 0.09, "asymmetry": 0.0, "isotope": "14N", "quadrupole_coupling_size_MHz": 0.045, "highest_NQR_line_MHz": 0.033}, "N2": {"Vzz_1e21_V_per_m2": -1.24, "asymmetry": 0.04, "isotope": "14N", "quadrupole_coupling_size_MHz": 0.615, "highest_NQR_line_MHz": 0.467}}}, "ground_state": {"method": "r²SCAN", "program": "dft", "energy_above_hull_meV_per_atom": 70, "magnetic_order": "antiferromagnetic"}, "notes_on_the_results": {"notes": ["By Löwdin's projections, V's d orbitals hold 3.65 electrons, and dxy + dx²−y² − (dxz + dyz)/2 − dz² is −0.09, with z along the axis of Vzz. These counts move charge from anions to cations, so they compare only between sites with like neighbours, and to about 0.03 electron. A positive imbalance makes Vzz more positive, but uneven p orbitals, which aren't counted, often outweigh it.", "At Ti, N1 and N2, a coarser mesh of k-points may change the gradient by up to a quarter, or by 0.04 × 10²¹ V/m² where it is small.", "Where the asymmetry is near 1, Vzz's sign and axis say little.", "The remaining notes are on the crystal's structure and ground state.", "In its magnetic order, a distortion strains the crystal by up to 0.5%, which is averaged out in the structure that is given."]}, "run_times": {"this_property": ["r²SCAN single point with electric field gradients, 2 runs (16 atoms, spin-polarised): 24 s (676 k-points) and 50 s (11×11×11 k-mesh) on 16 vCPUs (AMD EPYC).", "r²SCAN single point (16 atoms, 676 k-points, spin-polarised): 25 s on 16 vCPUs (AMD EPYC).", "Together these used 26 vCPU-minutes."]}}